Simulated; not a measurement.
{"formula": "MgCdTeSe", "space_group": "R3m", "property": "point defect", "of": {"defect": "Te vacancy"}, "method": {"name": "HSE06 supercell at one k-point, with the atoms held where r²SCAN+rVV10 left them after a search in PBEsol, and corrected for its size", "program": "VASP 6.6.1, with our DFT code for the band gap and the permittivities, and pydefect 0.10.1 for the correction", "known_error": "Seven anion vacancies' levels were 0.5 eV from measured ones on average."}, "notes": ["Charges from +2 to −2 were calculated, in a supercell of 48 atoms whose images lie 11.7 Å apart. There, at one mean-value k-point, away from Γ, VASP relaxed 14 defect structures with PBEsol, and then, with r²SCAN+rVV10, the best at each charge that the defect held. A relaxation stops, often at its first step in the second functional, once it is predicted to gain under 4 meV more in the first or 8 meV in the second, and that gain is counted. One that runs out of steps may have up to 50 meV left. The size correction (after Kumagai and Oba) uses a static permittivity of 8.5.", "The remaining notes are on the crystal's structure and ground state.", "The gap in r²SCAN+rVV10 is typically 20 to 30% too narrow, by our tests.", "With spin–orbit coupling a gap in r²SCAN+rVV10 is usually too narrow, so it needn't be nearer the real one than the gap without."], "values": {"host_band_gap_eV": 1.83, "stable_charges": [2, 0], "transition_levels": [{"charges": "+2/0", "above_valence_band_eV": 0.52, "below_conduction_band_eV": 1.31}]}, "structure": {"cell": {"a": 4.409, "c": 21.656}, "sites": [["Mg", "3a", 0, 0, 0], ["Cd", "3a", 0, 0, 0.4864], ["Te", "3a", 0, 0, 0.8709], ["Se", "3a", 0, 0, 0.364]], "relaxed_in": "r²SCAN+rVV10", "starting_structure": "a calculated one from the Alexandria database"}, "ground_state": {"method": "r²SCAN+rVV10", "program": "our DFT code", "energy_above_hull_meV_per_atom": 72, "magnetic_order": "none"}, "notes_on_the_results": {"notes": ["VASP then ran HSE06 on five of the defect's structures and on the perfect cell, with the atoms held. Those are the states that were stable in r²SCAN or might become so, and the hybrid hasn't tested any other charge. The valence-band top is the perfect cell's highest level, moved by r²SCAN's step from its k-point to the true top, and the gap of 1.8 eV is HSE06's by our DFT code. These values leave out spin–orbit coupling, which narrows the ground state's gap by 0.26 eV.", "As the Fermi level rises through the gap, the defect's charge goes from +2 to 0. (+2/0) lies 0.52 eV above the valence-band top and 1.31 eV below the conduction-band bottom. It takes more than one electron at once (negative U), and there the charge +1 lies 0.45 eV higher. No negative state was found to be stable in the gap (though the crossing (0/−1) lies only 0.14 eV inside the conduction band).", "Counting from the valence-band top, the study from r²SCAN+rVV10's energies, in the same gap, has (+2/0) at 0.30 eV.", "At a charge of +2, its 3 nearest Cd (at first 2.78 Å away) move about 0.5 Å outwards, and its nearest Mg (at first 2.80 Å away) moves about 0.65 Å outwards. At a charge of 0, its 3 nearest Cd (at first 2.78 Å away) move about 0.7 Å inwards, and its nearest Mg (at first 2.80 Å away) moves about 0.65 Å outwards."]}, "run_times": {"this_property": ["Our DFT code, r²SCAN single point, 2 runs (4 atoms): 7 s (108 k-points) and 10 s (338 k-points) on 4 vCPUs (AMD EPYC).", "Our DFT code, r²SCAN single point with band energies, 2 runs (4 atoms, 108 k-points): 6 s (bands at 3 k-points) and 11 s (bands at 68 k-points) on 4 vCPUs (AMD EPYC).", "Our DFT code, HSE06 single point (4 atoms, 108 k-points): 18 s on 16 vCPUs (AMD EPYC).", "Our DFT code, r²SCAN single point with band energies (4 atoms, 196 k-points, bands at 4 k-points): 11 s on 4 vCPUs (Intel Xeon Platinum 8124M).", "Our DFT code, r²SCAN DFPT Γ-point phonons, permittivity and Born charges with their ground state (4 atoms, 108 k-points, 256-point k-mesh for the density and further k-points of its own for the field's response): 78 s on 4 vCPUs (Intel Xeon 6975P-C).", "pydefect, finite-size charge corrections, 18 runs: 2 to 3 s each on 4 vCPUs, summing to 44 s.", "Its runs, timed or not, include those on the perfect crystal, and the semilocal search for the defect's structures."]}}